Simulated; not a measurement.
{"property": "binding of a point defect to a dislocation", "host": "AlN", "host_structure": "wurtzite", "dislocation": "threading mixed (a+c) dislocation", "burgers_vector": "1/3⟨11-23⟩, 5.87 Å long", "line": "[0001]", "glide_plane": "{1-100}", "form": "a bonding that the learned potential proposed, split or spread over 8 Å", "defect": "N vacancy", "series": ["Substitutes for N, and its vacancy, at the threading mixed (a+c) dislocation in AlN, by defect", "N vacancy at the dislocations of AlN, by dislocation"], "definition": "The defect's energy in the perfect crystal less that at its best place found at the core, each over the same cell without it, so that a positive value means attraction. The defect is defined by the atoms added and removed, and may take any shape. The main value has the Fermi level at the middle of each method's own gap, and on each side the charge that HSE06 makes stable there, among those found. The cores' own bands keep their filling.", "cell": "A periodic cell of 672 atoms, 10.0 Å long along the line, has two straight dislocations of opposite sign. Each lies 17 Å from the nearest other, and the cell was strained to cancel its mean stress, except along the line. One dislocation takes the defect.", "method": "Plane-wave PAW DFT in our DFT code, at 0 K, with no vibrations or spin–orbit coupling. Every run has a cutoff of 330 eV (the middle of its fade, and below the program's default for many elements) and Gaussian smearing of 0.01 eV. r²SCAN relaxed the structures, at its own lattice. The values in HSE06 and a dielectric-dependent r²SCAN hybrid (23.6% exact exchange, which is 1/ε∞ in r²SCAN) are single points on those. Each supercell's energy follows our DFT code's search for lower electronic states, magnetic ones included. The reference is a perfect supercell of 672 atoms with the same length along the line. Forces are under 0.02 eV/Å, at the k-point (¼, ¼, ¼). Charged cells have Kumagai and Oba's correction, with r²SCAN's static permittivity (a mean of 8.2), and the two cells are aligned by the potential at the atoms farthest from the cores. A charge counts only where our own test finds its carriers bound to the defect, and not spread through the cell or along a core. A carrier that only a hybrid's own relaxation would trap is missed.", "search": "At the core the learned potential PET-MAD made 65 relaxations, from unlike sites and from random leaps. At each charge of the main search another learned potential relaxed 45 starts. In 188 more in all, a neighbour had filled the vacancy. DFT relaxed 30 structures: the lowest of those and some sites picked for their strain or bonding, and at other charges its own lowest and some with a bond opened. The perfect crystal was searched likewise, with 12 in DFT.", "known_errors": "This kind of calculation missed its small check against measurements. In Si, r²SCAN binds neutral O 44% and neutral B 90% more strongly than measured, and neutral Au 53% more weakly, though measurements average over sites. A weaker check of sites, mostly against images of nitride alloys, passed with 9 of 10: in eight cases in GaN, AlN and diamond (four from one experiment) r²SCAN puts the solute on the observed side of the core, as its size alone would, and in GaN it picks the dislocation that gathers more Al, but not the one that gathers more Mg. Binding energies in other hosts, and the charge levels, are unchecked. In 15 repeats, a cell with 1.8 times the atoms changed r²SCAN's binding by 0.025 eV (3%) on average, and by up to 0.08 eV (20%) for a charged dopant in GaAs. In 5, a longer line changed it by 0.016 eV (1%) on average. In 29 random cases, two searches from different seeds, one twice as wide and neither with exchanges of atoms, gave main values within 0.05 eV in 25. For a vacancy and an interstitial in SiC they differed by 0.6 and 0.7 eV (19 and 66%). In 6 cases the energy at some charge differed by over 0.1 eV, so the other charges and the levels are less sure. On 67 bindings in 14 semiconductors, r²SCAN in VASP differed by 0.024 eV (2%) on average, and at most by 0.18 eV (43%), for Cu in InP. That leaves out five in which VASP ended in another spin state, and those in which it gave no value. In 58 tests of r²SCAN, PBEsol and RPBE on small cells, these settings gave forces within 0.5% of those at 600 eV with the default cores.", "doubts": ["Some of these results are doubtful; see the notes after them."], "charge": {"at_the_core": 1, "in_the_perfect_crystal": 1}, "binding_energy_eV": {"r²SCAN": 2.7, "HSE06": 2.66, "dielectric-dependent r²SCAN hybrid": 2.73}, "by_charge": {"+3": {"r²SCAN at the core": "3 Al + 3 N at 2.06–2.49 Å from the defect's middle, 0.0 μB", "r²SCAN in the perfect crystal": "4 Al at 2.35–2.54 Å from the defect's middle, 0.0 μB", "binding_eV": {"r²SCAN": 5.0, "HSE06": 4.93}}, "+2": {"r²SCAN at the core": "3 Al at 1.80–2.11 Å from the defect's middle, 1.0 μB", "r²SCAN in the perfect crystal": "4 Al at 2.11–2.26 Å from the defect's middle, 1.0 μB", "binding_eV": {"r²SCAN": 3.82, "HSE06": 3.75}}, "+1": {"r²SCAN at the core": "3 Al at 1.62–1.90 Å from the defect's middle, 0.0 μB", "r²SCAN in the perfect crystal": "4 Al at 1.94–1.97 Å from the defect's middle, 0.0 μB", "binding_eV": {"r²SCAN": 2.7, "HSE06": 2.66}}, "0": {"r²SCAN at the core": "3 Al at 1.63–1.91 Å from the defect's middle, 1.0 μB", "r²SCAN in the perfect crystal": "4 Al at 1.86–1.91 Å from the defect's middle, 1.0 μB", "binding_eV": {"r²SCAN": 3.13}}, "−1": {"r²SCAN at the core": "2 Al at 1.43–1.93 Å from the defect's middle, 0.0 μB", "r²SCAN in the perfect crystal": "4 Al at 1.77–1.89 Å from the defect's middle, 0.0 μB", "binding_eV": {"r²SCAN": 4.62, "HSE06": 4.56}}, "−2": {"r²SCAN at the core": "4 Al at 1.92–2.22 Å from the defect's middle, 1.0 μB, but not stable while the clean core is neutral, so the core itself may hold these carriers", "r²SCAN in the perfect crystal": "4 Al at 1.66–1.86 Å from the defect's middle, 1.0 μB"}, "−3": {"r²SCAN at the core": "4 Al at 1.95–2.25 Å from the defect's middle, 0.0 μB, but not stable while the clean core is neutral, so the core itself may hold these carriers", "r²SCAN in the perfect crystal": "4 Al at 1.43–1.87 Å from the defect's middle, 0.0 μB, and metastable, as freeing carriers to a band gains 0.52 eV"}}, "charge_levels": {"about": "Transitions between the charges that count, in eV above the perfect crystal's valence edge, so with no shallow, hydrogen-like ones. HSE06 has only the charges that r²SCAN makes stable, or nearly so, in or near its gap, at the core or in the crystal. The core's are given only within the window in which the clean core stays neutral, as judged by the clean array's bands and by opening or forming a bond to trap two carriers, with like trials of one. Here it's narrowed by a deeper trap, which separate runs found by relaxing a guest's charged form without the guest.", "r²SCAN": {"crystal's_gap": 4.91, "in_the_perfect_crystal": {"+3/+2": 0.16, "+2/+1": 0.39, "+1/0": 3.6, "0/−1": 4.27, "−1/−2": 4.64}, "window": [0.9, 3.23], "at_the_core": {"+3/+2": 1.34, "+2/+1": 1.51, "+1/−1": 2.98}, "binding_eV_with_the_Fermi_level_at_the_window's_ends": [3.75]}, "HSE06": {"crystal's_gap": 5.59, "in_the_perfect_crystal": {"+3/+2": 0.8, "+2/+1": 0.89, "+1/0": 4.23, "0/−1": 4.75, "−1/−2": 5.45}, "window": [1.35, 3.78], "at_the_core": {"+3/+2": 1.98, "+2/+1": 1.99, "+1/−1": 3.54}, "binding_eV_with_the_Fermi_level_at_the_window's_ends": [3.92]}}, "by_place": {"about": "r²SCAN's binding at each unlike place that it relaxed, with the charge +1 there and in the perfect crystal.", "columns": ["x from the core's middle (Å)", "y", "the clean site's volume (% over the crystal's)", "nearest atoms", "binding (eV)"], "rows": [[-0.1, 4.1, 3.4, "3 Al at 1.62–1.90 Å from the defect's middle", 2.7], [-1.0, -0.1, 1.1, "3 Al at 1.61–1.93 Å from the defect's middle", 2.1], [-0.2, -3.8, 17.2, "3 Al at 1.93–2.07 Å from the defect's middle", 1.72], [1.6, -3.0, 8.1, "3 Al at 1.89–2.10 Å from the defect's middle"], [9.2, 9.4, 0.0, "4 Al at 1.93–1.97 Å from the defect's middle", 0.06, "between the dislocations"]]}, "structures_in_r²SCAN": {"about": "Of the main states. Atoms are given in Å from the middle of the defect, with z along the line, and at the core y normal to {1-100}. The crystal's nearest neighbours are 1.89 Å apart.", "clean_core": {"period_ang": 4.98, "in_4.98_ang_of_line": {"rings_of_3_4_5_or_7_atoms": {"4": 2}, "atoms_without_their_four_usual_neighbours": {"Al bonded to 3 N": 2, "N bonded to 3 Al": 2}}, "shortest_and_longest_bonds_ang": {"Al–N": [1.78, 2.21]}, "least_and_greatest_bond_angle_deg": [82, 145]}, "at_the_core": {"ang_from_the_core's_middle": 4.1, "side": "the extra half-plane's (compressed)", "clean_site's_Voronoi_volume_percent_over_the_crystal's": 3.4, "clean_site's_neighbours": {"Al": 3}, "electron's_potential_energy_at_the_clean_site_over_the_far_atoms'_eV": 0.75, "nearest_atoms": "3 Al at 1.62–1.90 Å from the defect's middle", "ang_off_its_site": 0.01, "host_atoms_that_moved_over_0.3_bonds": 1, "moment_added_to_the_cell_muB": 0.0, "charge_correction_eV": 0.05, "atoms": ["Al 0.28 0.07 -1.60", "Al 1.51 1.01 0.31", "Al -1.26 0.98 1.02", "N 0.76 -1.80 -1.38", "N -1.33 0.85 -2.02", "Al -0.89 -2.46 -0.66", "N 1.40 0.95 2.16", "N -0.86 -2.36 1.24", "N -2.80 -0.01 0.78", "Al -2.77 0.02 -1.08", "N 2.96 0.12 -0.70", "N -1.42 2.68 0.31", "Al 2.53 -1.65 -0.51", "N 1.59 2.77 -0.20", "Al 0.97 -2.46 1.79", "N 1.47 1.02 -2.77", "Al 0.17 0.10 3.30", "N -1.38 0.92 2.88", "N 2.56 -1.66 1.37", "N -2.50 -1.78 -1.36", "Al -1.36 2.67 -1.57"]}, "in_the_perfect_crystal": {"nearest_atoms": "4 Al at 1.94–1.97 Å from the defect's middle", "ang_off_its_site": 0.0, "host_atoms_that_moved_over_0.3_bonds": 0, "moment_added_to_the_cell_muB": 0.0, "charge_correction_eV": 0.06, "atoms": ["Al 0.00 -1.84 0.61", "Al -1.60 0.92 0.61", "Al 1.60 0.92 0.61", "Al 0.00 0.00 -1.97", "N 1.55 0.90 -2.47", "N -1.55 0.90 -2.47", "N 0.00 -1.79 -2.47", "N -1.54 0.89 2.49", "N 0.00 -1.78 2.49", "N 1.54 0.89 2.49", "Al 0.00 0.00 3.09", "N -3.09 0.00 0.00", "N 1.54 2.68 0.00", "N -1.54 2.68 0.00", "N -1.55 -2.68 0.00", "N 3.10 0.00 0.00", "N 1.55 -2.68 0.00"]}}, "notes_on_the_results": {"doubts": ["Atoms over two bonds from the defect moved by up to 0.5 Å, so the core has shifted or been rebuilt, and the value holds for one defect in each 10 Å of line."]}, "run_times": ["r²SCAN relaxation of the host alone in the dipole's cell, with a search for lower electronic states, in our DFT code (672 atoms): 486 s on 16 vCPUs (AMD EPYC).", "a search of a defect's sites and shapes, with the learned potential PET-MAD, 2 runs (672 atoms): 268 to 392 s each on 16 vCPUs (AMD EPYC).", "r²SCAN relaxation of the defect in the dipole's cell, with a search for lower electronic states, in our DFT code, 21 runs (671 atoms): 486 to 4,640 s each on 16 vCPUs (AMD EPYC, Intel Xeon).", "relaxations with a learned potential, and not DFT, 27 runs (671 atoms): 6 to 24 s each on one shared H100.", "r²SCAN relaxation of the defect in the dipole's cell, with a search for lower electronic states, in our DFT code, 9 runs (671 atoms): 29 to 67 s each on one H100.", "HSE06 single point of the defect in the dipole's cell, with a search for lower electronic states, in our DFT code, 6 runs (671 atoms): 39 to 42 s each on one H100.", "HSE06 single point of the host alone in the dipole's cell, with a search for lower electronic states, in our DFT code (672 atoms): 36 s on one H200.", "r²SCAN relaxation of carriers that the clean core traps, in the dipole's cell, with a search for lower electronic states, in our DFT code, 10 runs (672 atoms): 602 to 3,922 s each on 16 vCPUs (AMD EPYC, Intel Xeon).", "HSE06 single point of carriers that the clean core traps, in the dipole's cell, with a search for lower electronic states, in our DFT code, 2 runs (672 atoms): 37 to 50 s each on one H200.", "r²SCAN relaxation of the host after the guest has left, in the dipole's cell, with a search for lower electronic states, in our DFT code (672 atoms): 1,086 s on 16 vCPUs (Intel Xeon).", "HSE06 single point of carriers that the clean core traps, in the dipole's cell, with a search for lower electronic states, in our DFT code, 4 runs (672 atoms): 1,436 to 2,015 s each on 32 vCPUs (Intel Xeon).", "r²SCAN relaxation of the host after the guest has left, in the dipole's cell, with a search for lower electronic states, in our DFT code, 3 runs (672 atoms): 23 to 27 s each on one H100.", "dielectric-dependent r²SCAN hybrid single point of the defect in the dipole's cell, with a search for lower electronic states, in our DFT code (671 atoms): 59 s on one H100.", "dielectric-dependent r²SCAN hybrid single point of the host alone in the dipole's cell, with a search for lower electronic states, in our DFT code (672 atoms): 53 s on one H200.", "r²SCAN relaxation of the host alone in the perfect supercell, with a search for lower electronic states, in our DFT code (672 atoms): 371 s on 16 vCPUs (AMD EPYC).", "r²SCAN relaxation of the defect in the perfect supercell, with a search for lower electronic states, in our DFT code, 8 runs (671 atoms): 491 to 3,410 s each on 16 vCPUs (AMD EPYC, Intel Xeon).", "r²SCAN relaxation of the defect in the perfect supercell, with a search for lower electronic states, in our DFT code, 4 runs (671 atoms): 27 to 50 s each on one H100.", "HSE06 single point of the defect in the perfect supercell, with a search for lower electronic states, in our DFT code, 7 runs (671 atoms): 38 to 46 s each on one H100.", "HSE06 single point of the host alone in the perfect supercell, with a search for lower electronic states, in our DFT code (672 atoms): 45 s on one H200.", "dielectric-dependent r²SCAN hybrid single point of the defect in the perfect supercell, with a search for lower electronic states, in our DFT code (671 atoms): 52 s on one H100.", "dielectric-dependent r²SCAN hybrid single point of the host alone in the perfect supercell, with a search for lower electronic states, in our DFT code (672 atoms): 54 s on one H200."]}